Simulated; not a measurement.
{"fragment": "Al(CH3)3Cl", "formula": "AlC3H9Cl", "face": "Al₃Ta(110)", "about": "Part of a network of reactions for the thermal atomic layer deposition of Al3Ta on itself. The slab was cut from the crystal at rev-vdW-DF2's lattice (a = 3.846, c = 8.550 Å), and is 8.1 Å thick, with its lowest 57% of atoms held and Al outermost. In rev-vdW-DF2 it had the lowest surface energy of 23 endings of 9 low-index faces that aren't polar, each in its smallest cell, at chemical potentials midway between those of the film's equilibria with its two neighbouring solids. In rev-vdW-DF2's tests of this slab with Cl, CO and an adatom, a finer k-mesh than the energies' moved an energy of adsorption by up to 0.01 eV (0.7%), a wider cell (where the site was the same) by 0.01 eV (0.6%), and more held layers by 0.04 eV (2.3%), where the percentages are of those energies' mean size.", "method": "Plane-wave PAW DFT. rev-vdW-DF2 made the structures and vibrations, from starts that learned potentials proposed, and r²SCAN+rVV10, optB88-vdW and RPBE are single points on those structures. optB88-vdW is close kin to rev-vdW-DF2, so their agreement shows little, and RPBE has no dispersion, so it binds large fragments too weakly. A star marks what is adsorbed. Each fragment is alone in its cell on a clean face, where a film that grows is crowded and rough. Energies are electronic, with no zero-point energy unless they say so. The slab is Al66Ta18, with its lowest 48 atoms held, in a cell of 1.40 nm² by 27.5 Å, with a dipole correction. Its k-mesh is 2×2 shifted for structures and 3×3 for energies, which are extrapolated from a Gaussian smearing of 0.2 eV. Each energy had a search for lower electronic states. rev-vdW-DF2's also tested for a magnet, and the other methods have spin only where it found one. Free molecules and solids were relaxed in rev-vdW-DF2 too, in cells and meshes of their own, and each method has one cutoff for them and the slab. Atoms count as bonded within 1.22 times the sum of their covalent radii plus 0.1 Å, and hollows of different stacking aren't told apart. Wavenumbers are with the slab held still, so by the reduced mass the stretch of a bond to one of its atoms is too low, by up to about half where that atom is much the lighter.", "search": "The learned potential PET-MAD relaxed 112 starts, which were made by docking it at random sites. It then tried 96 changes to the lowest. Another learned potential relaxed 144 more starts. DFT relaxed 5 of the proposed structures.", "known_errors": ["Against 9 binding energies of H, O and small molecules on Ru, Rh and Ir, derived from measurements, the mean absolute error was 0.33 eV (29% of the mean size) in rev-vdW-DF2, 0.49 (43%) in r²SCAN+rVV10, 0.33 (29%) in optB88-vdW and 0.29 (25%) in RPBE. In rev-vdW-DF2, all of them were too strong. RPBE's error is mostly that of NH₃ and two alkanes, which it binds too weakly or not at all. In rev-vdW-DF2, 7 differences between them of over 0.2 eV (0.61 on average) were 25% off, and 100% had the right sign. So rev-vdW-DF2 missed our pass mark (0.2 eV and 25%, with differences under 50% off and 85% right in sign). Trends between faces are barely tested. No measured case had a halogen, a precursor or a large ligand, or was on Mo or a compound.", "In all 26 whole reactions that were checked against tabulated enthalpies (of metal halides, carbonyls and RuO₄), all four methods put the way from the gaseous precursor to the film too far uphill, by a mean 1.6 to 1.9 eV a molecule (47% to 57% of the mean size). Their spread doesn't show this error, and how it's shared among the steps is unknown.", "A random 75 early fragments were searched again, about three times as hard and from another seed. In rev-vdW-DF2 that found a state over 0.1 eV lower (3% of a mean formation energy) in 6 of them, by at most 0.8 eV. The larger ones among them had had about 50 to 65 starts on PET-MAD, where later ones have 112."], "first_starts_that_became_something_else_on_PET-MAD": {"Al(CH3)2Cl* + CH3*": 33, "Al(CH3)3* + Cl*": 16, "Al(CH3)2* + CH3* + Cl*": 2, "Al(CH3)Cl* + 2 CH3*": 2}, "formation_energy_eV": {"reaction": "Al(solid) + 3 CH4(g) + HCl(g) → Al(CH3)3Cl* + 2 H2(g)", "rev-vdW-DF2": -0.4, "r²SCAN+rVV10": -0.31, "optB88-vdW": -0.76, "RPBE": 0.65, "range": "1.41 eV, 266% of their mean size (0.45 eV without RPBE)", "signs": "differ, but only by RPBE's"}, "in_rev-vdW-DF2": {"bonded": "Cl to 1 Al", "bonds_to_the_slab_Å": {"Cl14–Al(s)": [2.32]}, "own_bonds_Å": {"Al1–C2": 2.02, "Al1–C6": 1.98, "Al1–C10": 1.97, "Al1–Cl14": 2.46}, "bader_charge_e": -0.9, "bader_charges_e": {"Al1": 2.29, "C2": -0.67, "C6": -0.7, "C10": -0.7, "Cl14": -0.87}, "work_function_eV": {"clean": 4.01, "with_it": 4.65}, "largest_move_of_a_slab_atom_Å": 0.18, "poses_and_their_eV_above_it_on_the_structures_mesh": [["Cl to 1 Al", 0.0], ["Cl to 1 Al", 0.03], ["Cl to 1 Al", 0.05]], "structure_Å": "Al1 0.00 0.00 3.71; C2 0.91 1.54 2.76; H3 1.72 2.04 3.30; H4 1.35 1.05 1.86; H5 0.15 2.28 2.47; C6 -1.93 -0.18 3.29; H7 -2.30 -1.19 3.52; H8 -2.53 0.52 3.90; H9 -2.16 0.04 2.24; C10 0.67 -0.41 5.51; H11 1.77 -0.47 5.55; H12 0.28 -1.37 5.89; H13 0.36 0.37 6.23; Cl14 0.97 -1.92 2.50; Al(s) 0.87 -1.87 0.18"}, "run_times": ["a search for a fragment's poses with the learned potential PET-MAD (98 atoms): 677 s on 16 vCPUs (AMD EPYC).", "relaxations with a learned potential, and not DFT (98 atoms): 29 s on one shared H100.", "rev-vdW-DF2 relaxation of a slab, 6 runs (84 to 98 atoms): 35 to 1,183 s each on 16 vCPUs (AMD EPYC, Intel Xeon).", "rev-vdW-DF2 single point on a slab, with a search for lower electronic states, 3 runs (84 to 98 atoms): 17 to 232 s each on 16 vCPUs (AMD EPYC).", "r²SCAN+rVV10 single point on a slab, with a search for lower electronic states, 2 runs (84 to 98 atoms): 101 to 136 s each on 16 vCPUs (AMD EPYC).", "optB88-vdW single point on a slab, with a search for lower electronic states, 2 runs (84 to 98 atoms): 38 to 62 s each on 16 vCPUs (AMD EPYC).", "RPBE single point on a slab, with a search for lower electronic states, 2 runs (84 to 98 atoms): 43 to 48 s each on 16 vCPUs (AMD EPYC).", "rev-vdW-DF2 force constants of an adsorbate by finite differences in the DFT code, 3 runs (98 atoms): 505 to 811 s each on 16 vCPUs (AMD EPYC, Intel Xeon)."]}